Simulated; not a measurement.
{"formula": "TlOH", "space_group": "P2_1", "property": "band gap", "method": {"name": "HSE06, without phonons or spin–orbit coupling, but for the values that name the coupling", "program": "dft", "known_error": "In our tests on 56 compounds of Tl, Pb or Bi, HSE06 without spin–orbit coupling missed the measured gap by 0.5 eV on average, and was usually too wide."}, "notes": ["HSE06's band edges were sought on its k-mesh, at points where the ground state's bands lie at or near their edges, and where its own levels pointed to a narrower gap. So a place that symmetry doesn't fix is usually taken from those bands, and is only rough.", "The change that spin–orbit coupling makes to the gap is from HSE06 made self-consistent with it.", "In our tests on 16 gaps under 4 eV, HSE06 with the coupling was 0.2 eV narrower than measured on average, and it can be 1 eV narrower in an ionic crystal.", "Coordinates of k are in the reciprocal axes of the conventional cell."], "caution": "The crystal's structure or ground state is in some doubt; see the notes after the results.", "values": {"band_gap_eV": 1.85, "gap_type": "indirect", "valence_top_at": "near k = (0.28, 0, 0.02)", "conduction_bottom_at": "zone-boundary point k = (0.5, 0.5, 0)", "least_direct_gap_eV": 3.0, "least_direct_gap_at": "zone-boundary point k = (0.5, 0.5, 0)", "band_gap_with_spin_orbit_eV": 1.63, "least_direct_gap_with_spin_orbit_eV": 2.71}, "structure": {"cell": {"a": 3.596, "b": 5.452, "c": 4.885, "beta": 90.96}, "sites": [["Tl", "2a", 0.2425, 0, 0.311], ["O", "2a", 0.2612, 0.6505, 1.0006], ["H", "2a", 0.2772, 0.5155, 0.1289]], "relaxed_in": "r²SCAN+rVV10", "starting_structure": "a calculated one from the Alexandria database"}, "ground_state": {"method": "r²SCAN+rVV10", "program": "dft", "energy_above_hull_meV_per_atom": 0, "band_gap_eV": 1.58, "band_gap_with_spin_orbit_eV": 1.37, "magnetic_order": "none"}, "notes_on_the_results": {"notes": ["The remaining notes are on the crystal's structure and ground state.", "The crystal's relaxation moved far from the starting structure."]}, "run_times": {"this_property": ["HSE06 single point with band energies, 2 runs (6 atoms): 6 s (45 k-points, bands at 3 k-points) and 14 s (112 k-points, bands at 5 k-points) on 16 vCPUs (Intel Xeon).", "HSE06+SOC single point with band energies (6 atoms, 45 k-points, bands at 3 k-points): 21 s on 16 vCPUs (AMD EPYC).", "Together these used 11 vCPU-minutes."]}}